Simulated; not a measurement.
{"formula": "C8H24N2O4S", "space_group": "P4_2/nmc", "property": "Bader charges", "method": {"name": "r²SCAN+rVV10, with Bader's analysis of the density", "program": "our DFT code", "known_error": "In our tests on over 100 crystals, our DFT code's and VASP's mean charges of an element differed by 0.01 e in the median, and by about 0.3 e at most, in perchlorates, where our DFT code's match a calculation with all the electrons."}, "notes": ["A Bader charge is not an oxidation state: in a salt it's usually smaller, and in an alloy it also counts how the atoms share the space.", "Our own script averages the atoms' charges, and gives any maximum of the density on a bond between two like atoms of a non-metal or metalloid to those atoms.", "The remaining notes are on the crystal's structure and ground state.", "In a crystal of molecules, the gap in r²SCAN+rVV10 was typically 35 to 45% narrower than by G₀W₀ in our tests."], "values": {"mean_charges_e": {"C": 0.2, "H": 0.09, "O": -1.45, "N": -1.04, "S": 4.03}, "mean_basin_volumes_Å3": {"C": 9.4, "H": 5.4, "O": 16.0, "N": 7.2, "S": 3.5}}, "structure": {"origin_choice": 2, "cell": {"a": 7.384, "c": 10.864}, "sites": [["C", "8g", 0.25, 0.0851, 0.6396], ["C", "8g", 0.25, 0.085, 0.9803], ["H", "8g", 0.25, 0.5321, 0.5787], ["H", "8g", 0.25, 0.5339, 0.0396], ["H", "16h", 0.0894, 0.1281, 0.1963], ["H", "16h", 0.0915, 0.1286, 0.4235], ["O", "8g", 0.25, 0.5855, 0.329], ["N", "4d", 0.25, 0.25, 0.0601], ["S", "2a", 0.75, 0.25, 0.75]], "relaxed_in": "r²SCAN+rVV10", "starting_structure": "a measured one from the Crystallography Open Database"}, "ground_state": {"method": "r²SCAN+rVV10", "program": "our DFT code", "energy_above_hull_meV_per_atom": 127, "magnetic_order": "none"}, "notes_on_the_results": {"notes": ["The basins leave out 3% of the cell, where the density is under 0.001 electrons per bohr³.", "The remaining notes are on the crystal's structure and ground state.", "Its volume ends 5% smaller than in the measured structure from which it began. The calculation leaves out thermal and zero-point expansion."]}, "run_times": {"this_property": ["Our DFT code, r²SCAN+rVV10 single point with Bader charges (78 atoms, 64 k-points): 24 s on 16 vCPUs (AMD EPYC)."]}}